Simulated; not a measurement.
{"material": "Pnma TlAgTe(100) on Fdd2 PdF₄(010)", "family": "junctions of semiconductors and insulators", "design": {"substrate": "PdF4", "film": "TlAgTe", "fit": 1}, "method": "One abrupt interface between two stoichiometric slabs in vacuum, at 0 K, with the film strained to the substrate. Indices are on the axes of each space group's standard setting. Each crystal was relaxed beforehand in r²SCAN+rVV10 in VASP. The learned potential PET-MAD ranked its faces and endings, and with D3 chose the arrangement, and but for magnetic metals and some other magnets set the film's thinning and inner displacements and each slab's far face, which DFT holds as they are. r²SCAN+rVV10 in our DFT code (PAW, 480 eV, dipole correction) relaxed up to 6 Å on each side of the interface, and the same atoms of each slab alone, for up to three pairs of endings. The values are those of the pair with the highest work of separation less the cost of its two cuts, which is the potential's less what the bare slabs gain in DFT. That pair's bare substrate is then looked up in a table, made once beforehand, of the slabs that this library's calculations relaxed for the same cut of that face. The lowest in the same cell and on the same k-mesh is taken, unless one on another mesh, or in a smaller cell that tiles this one, is clearly lower. Any with more paired anions is passed over. The table's slab is run as it stands, in this cell and on this k-mesh, and here it's 0.40 J/m² lower than the search's own. So the work of separation, the substrate's bare levels and the dipole are that slab's. The bare film is the search's own, and may not be its lowest. The field that carries the joined cell's band edges to the interface is still fitted with the search's own slab. Band edges are those of the unstrained bulk crystals in HSE06, plus any spin–orbit shift, lined up by the atoms' potentials in each slab's middle, and followed to the interface along any field there. The spin–orbit shifts of TlAgTe are HSE06's own, on that build. They're how far the whole zone's edges move, against the mean potential, when the coupling is turned on. The spin–orbit shifts of PdF₄ are from r²SCAN in VASP.", "check_against_measurements": {"summary": "The valence offsets were compared with published measurements on 103 pairs, whatever face was measured, and the conduction offsets on 40, many of them derived from measured gaps. They were 0.91 and 0.93 eV off (root mean square). Half of the valence offsets were within 0.38 eV, but 19 missed by over 1 eV, and the worst by 3.9 eV. Sorted afterwards, those with a face that is said to be made neutral by a partly filled plane, or with a warning of a field, did no better than predicting no change, and those with a gap of over 6 eV were about 1.2 eV off. The work and the dipole are unchecked. About a fifth of the library was added after this comparison: most of its magnets, ordered alloys and semimetals, every crystal of over 24 atoms, and those with Pr, Nd or a noble gas.", "properties": {"valence offset": {"bar": "missed, with a mean error in a change of 0.92 eV, against a bar of 0.35 and 1.76 for predicting no change", "least_change_taken_as_resolved": "0.95 eV"}, "conduction offset": {"bar": "missed, with a mean error in a change of 0.70 eV, against a bar of 0.35 and 1.42 for predicting no change", "least_change_taken_as_resolved": "0.95 eV"}}}, "warnings": ["Nothing tests how far the two crystals would react in time, or whether this interface could be grown. Other faces, endings or oxygen contents can give very different values."], "caution": "Some of these results are doubtful; see the notes after them.", "substrate": {"formula": "PdF4", "space_group": "Fdd2", "lattice_lengths_A": [9.1, 9.437, 5.586], "face": "(010)", "cells_in_the_ending": 1, "outer_planes_before_relaxing": "F, F at 0.7 Å, Pd at 1.5 Å, F₂ at 2.4 Å (the cut goes through a plane of F₂, and leaves it partly filled, with F)", "on_the_relaxed_bare_face": "each element's outermost atom lies at a depth of 0.0 Å for F and 1.3 Å for Pd", "hse06_gap_eV": 2.95, "r2scan_rvv10_gap_without_spin_orbit_coupling_eV": 1.27, "spin_orbit_coupling_included": true, "bare_ionisation_energy_eV": 12.17, "bare_electron_affinity_eV": 9.22}, "film": {"formula": "TlAgTe", "space_group": "Pnma", "lattice_lengths_A": [8.725, 4.876, 7.83], "face": "(100)", "cells_in_the_ending": 1, "outer_planes_before_relaxing": "Tl, AgTe at 1.6 Å, AgTe at 3.0 Å (the cut goes through a plane of Tl₂, and leaves it partly filled, with Tl)", "on_the_relaxed_bare_face": "each element's outermost atom lies at a depth of 0.0 Å for Tl, 1.3 Å for Te and 1.7 Å for Ag", "note": "The lattice lengths are the unstrained crystal's, and the bare levels the strained film's.", "hse06_gap_eV": 0.79, "r2scan_rvv10_gap_without_spin_orbit_coupling_eV": 0.83, "spin_orbit_coupling_included": true, "bare_ionisation_energy_eV": 4.08, "bare_electron_affinity_eV": 3.29}, "fit": "2 cells of TlAgTe(100) on 3 of PdF₄(010), with [01-1] along [100], in 76.2 Å² and 222 atoms; the film is strained by +3.5% and −3.5% in the plane and +0.2% along its normal", "values": {"valence_offset_eV": null, "conduction_offset_eV": null, "work_of_separation_J_per_m2": null, "shortest_distance_across_A": null, "interface_dipole_eV": null, "alignment": null}, "standard_errors": {}, "definitions": {"valence_offset_eV": "The film's valence edge less the substrate's.", "conduction_offset_eV": "The film's conduction edge less the substrate's.", "work_of_separation_J_per_m2": "The energy to part the interface into two relaxed slabs, with the film still strained.", "shortest_distance_across_A": "The shortest distance between an atom of the substrate and one of the film.", "interface_dipole_eV": "How far joining raises the film's levels against the substrate's, from where a common vacuum level puts them."}, "search": ["PdF₄ ends, before relaxing and in one cell of its face, in F, F at 0.7 Å, Pd at 1.5 Å, F₂ at 2.4 Å (the cut goes through a plane of F₂, and leaves it partly filled, with F)", "TlAgTe ends, before relaxing and in one cell of its face, in Tl, AgTe at 1.6 Å, AgTe at 3.0 Å (the cut goes through a plane of Tl₂, and leaves it partly filled, with Tl)"], "other_endings": [], "bonding": null, "structure": {"cell_A": [[7.755, 4.761, 0.0], [-8.261, 4.761, 0.0], [0.0, 0.0, 64.0]], "symbols": "F F Pd F F F F Pd F F F F Pd F F F F Pd F F F F Pd F F F F Pd F F F F Pd F F F F Pd F F F F Pd F F F F Pd F F F F Pd F F F F Pd F F F F Pd F F F F Pd F F F F Pd F F F F Pd F F F F Pd F F F F Pd F F F F Pd F F F F Pd F F F F Pd F F F F Pd F F F F Pd F F F F Pd F F F F Pd F F F F Pd F F F F Pd F F F F Pd F F F F Pd F F F F Pd F F Tl Ag Te Te Ag Tl Tl Ag Te Te Ag Tl Tl Ag Te Te Ag Tl Tl Ag Te Te Ag Tl Tl Ag Te Te Ag Tl Tl Ag Te Te Ag Tl Tl Ag Te Te Ag Tl Tl Ag Te Te Ag Tl Tl Ag Te Te Ag Tl Tl Ag Te Te Ag Tl Tl Ag Te Te Ag Tl Tl Ag Te Te Ag Tl", "substrate_atoms": 150, "positions_from_the_learned_potential_A": [[1.93, 7.33, 6.79], [-0.64, 7.3, 7.42], [0.94, 7.03, 8.32], [-6.62, 4.0, 8.89], [2.64, 6.45, 9.22], [-0.07, 6.46, 9.93], [-3.9, 4.05, 9.84], [-4.16, 2.44, 10.72], [2.02, 7.77, 11.48], [-1.89, 5.39, 11.59], [-0.69, 7.78, 12.25], [0.82, 5.36, 12.27], [2.37, 4.83, 13.1], [2.61, 6.47, 13.94], [-6.63, 4.12, 13.95], [-3.96, 4.12, 14.62], [-0.06, 6.47, 14.63], [-0.3, 4.83, 15.46], [-1.86, 5.36, 16.3], [1.99, 7.78, 16.31], [0.78, 5.39, 16.97], [-0.66, 7.74, 16.99], [0.91, 7.21, 17.82], [-6.6, 4.09, 18.65], [2.59, 6.5, 18.67], [-0.08, 6.5, 19.33], [-3.93, 4.09, 19.35], [-4.17, 2.45, 20.18], [2.01, 7.74, 21.01], [-1.89, 5.39, 21.03], [-0.68, 7.77, 21.69], [0.8, 5.36, 21.71], [2.37, 4.83, 22.54], [2.61, 6.47, 23.37], [-6.63, 4.12, 23.39], [-3.96, 4.12, 24.05], [-0.06, 6.47, 24.07], [-0.3, 4.83, 24.9], [-1.84, 5.37, 25.74], [2.03, 7.78, 25.78], [0.82, 5.38, 26.41], [-0.58, 7.75, 26.68], [1.04, 7.1, 27.32], [-6.44, 3.92, 28.35], [2.73, 6.41, 28.15], [0.12, 6.27, 28.82], [-4.57, 4.79, 30.96], [3.61, 6.99, 29.82], [2.01, 7.18, 30.91], [-0.76, 6.57, 31.29], [-3.41, 7.33, 6.79], [2.28, 2.54, 7.42], [-4.4, 7.03, 8.32], [4.06, 4.0, 8.89], [-2.7, 6.45, 9.22], [-5.41, 6.46, 9.93], [-1.48, 8.81, 9.84], [-1.74, 7.2, 10.72], [-3.32, 7.77, 11.48], [-7.23, 5.39, 11.59], [2.23, 3.02, 12.25], [-4.52, 5.36, 12.27], [-2.97, 4.83, 13.1], [-2.72, 6.47, 13.94], [4.05, 4.12, 13.95], [-1.54, 8.88, 14.62], [-5.39, 6.47, 14.63], [-5.64, 4.83, 15.46], [-7.2, 5.36, 16.3], [-3.35, 7.78, 16.31], [-4.56, 5.39, 16.97], [2.27, 2.98, 16.99], [3.83, 2.45, 17.82], [4.08, 4.09, 18.65], [-2.75, 6.5, 18.67], [-5.42, 6.5, 19.33], [-1.52, 8.85, 19.35], [-1.76, 7.21, 20.18], [-3.33, 7.74, 21.01], [-7.23, 5.39, 21.03], [2.24, 3.01, 21.69], [-4.53, 5.36, 21.71], [-2.97, 4.83, 22.54], [-2.72, 6.47, 23.37], [4.05, 4.12, 23.39], [-1.54, 8.88, 24.05], [-5.39, 6.47, 24.07], [-5.64, 4.83, 24.9], [-7.18, 5.35, 25.78], [4.89, 3.02, 25.76], [-4.58, 5.42, 26.43], [2.23, 3.06, 26.76], [3.88, 2.39, 27.3], [4.23, 3.99, 28.35], [-2.65, 6.4, 27.89], [-5.33, 6.39, 28.85], [6.15, 4.65, 30.69], [-1.67, 6.59, 29.57], [-3.3, 6.97, 30.57], [2.38, 2.48, 31.37], [-0.49, 2.57, 6.79], [-3.05, 2.54, 7.42], [-1.48, 2.27, 8.32], [-1.28, 4.0, 8.89], [0.22, 1.69, 9.22], [-2.49, 1.7, 9.93], [1.44, 4.05, 9.84], [1.18, 2.44, 10.72], [-0.4, 3.01, 11.48], [3.45, 5.39, 11.59], [-3.1, 3.02, 12.25], [6.16, 5.36, 12.27], [-0.04, 0.07, 13.1], [0.2, 1.71, 13.94], [-1.29, 4.12, 13.95], [1.38, 4.12, 14.62], [-2.47, 1.71, 14.63], [5.04, 4.83, 15.46], [3.47, 5.36, 16.3], [-0.43, 3.01, 16.31], [6.12, 5.39, 16.97], [-3.07, 2.98, 16.99], [-1.5, 2.45, 17.82], [-1.26, 4.09, 18.65], [0.17, 1.74, 18.67], [-2.5, 1.74, 19.33], [1.41, 4.09, 19.35], [1.16, 2.45, 20.18], [-0.4, 2.98, 21.01], [3.45, 5.39, 21.03], [-3.09, 3.01, 21.69], [6.14, 5.36, 21.71], [-0.04, 0.07, 22.54], [0.2, 1.71, 23.37], [-1.29, 4.12, 23.39], [1.38, 4.12, 24.05], [-2.47, 1.71, 24.07], [5.04, 4.83, 24.9], [3.49, 5.34, 25.76], [-0.43, 3.03, 25.81], [6.08, 5.43, 26.45], [-3.08, 3.11, 26.68], [-1.48, 2.47, 27.36], [-1.19, 4.04, 28.33], [0.17, 1.69, 28.21], [-2.43, 1.76, 28.93], [1.82, 4.63, 30.18], [1.26, 2.23, 29.78], [-0.25, 2.77, 30.85], [-3.14, 2.62, 31.44], [-0.33, 4.77, 57.21], [-3.64, 4.61, 55.51], [-2.35, 7.08, 55.9], [-6.27, 4.8, 54.69], [0.08, 7.12, 54.48], [-1.65, 4.72, 53.01], [3.6, 2.42, 52.97], [-6.43, 4.83, 51.61], [-0.07, 7.15, 51.41], [-3.95, 4.77, 50.3], [-2.56, 7.21, 50.1], [-0.51, 4.8, 48.76], [2.44, 2.34, 48.57], [-3.77, 4.69, 47.23], [-2.38, 7.13, 47.03], [-6.26, 4.76, 45.93], [0.1, 7.07, 45.73], [-1.69, 4.72, 44.38], [3.63, 2.42, 44.2], [-6.43, 4.83, 42.86], [-0.07, 7.15, 42.66], [-3.95, 4.77, 41.56], [-2.56, 7.21, 41.36], [-0.51, 4.8, 40.02], [2.44, 2.34, 39.83], [-3.77, 4.69, 38.49], [-2.38, 7.13, 38.29], [-6.26, 4.76, 37.19], [0.1, 7.07, 36.98], [-1.85, 4.71, 35.55], [3.36, 2.39, 35.38], [-7.04, 5.0, 33.29], [0.03, 7.09, 34.1], [-4.27, 4.81, 32.88], [-2.56, 7.0, 32.96], [0.35, 8.97, 30.5], [7.68, 4.77, 57.21], [4.37, 4.61, 55.51], [-2.1, 2.31, 55.9], [1.74, 4.8, 54.69], [0.33, 2.36, 54.48], [6.35, 4.72, 53.01], [3.35, 7.18, 52.97], [1.57, 4.83, 51.61], [0.18, 2.39, 51.41], [4.06, 4.77, 50.3], [-2.31, 2.45, 50.1], [7.5, 4.8, 48.76], [2.18, 7.1, 48.57], [4.23, 4.69, 47.23], [-2.13, 2.37, 47.03], [1.74, 4.76, 45.93], [0.36, 2.31, 45.73], [6.32, 4.72, 44.38], [3.37, 7.18, 44.2], [1.57, 4.83, 42.86], [0.18, 2.39, 42.66], [4.06, 4.77, 41.56], [-2.31, 2.45, 41.36], [7.5, 4.8, 40.02], [2.18, 7.1, 39.83], [4.23, 4.69, 38.49], [-2.13, 2.37, 38.29], [1.74, 4.76, 37.19], [0.36, 2.31, 36.98], [6.51, 4.75, 35.65], [3.09, 7.08, 35.2], [0.84, 5.0, 32.21], [0.34, 2.8, 34.06], [4.22, 4.69, 33.31], [-1.34, 1.46, 32.38], [3.93, 4.27, 30.53]], "relaxed_positions_A": [[1.93, 7.33, 6.79], [-0.64, 7.3, 7.42], [0.94, 7.03, 8.32], [-6.62, 4.0, 8.89], [2.64, 6.45, 9.22], [-0.07, 6.46, 9.93], [-3.9, 4.05, 9.84], [-4.16, 2.44, 10.72], [2.02, 7.77, 11.48], [-1.89, 5.39, 11.59], [-0.69, 7.78, 12.25], [0.82, 5.36, 12.27], [2.37, 4.83, 13.1], [2.61, 6.47, 13.94], [-6.63, 4.12, 13.95], [-3.96, 4.12, 14.62], [-0.06, 6.47, 14.63], [-0.3, 4.83, 15.46], [-1.86, 5.36, 16.3], [1.99, 7.78, 16.31], [0.78, 5.39, 16.97], [-0.66, 7.74, 16.99], [0.91, 7.21, 17.82], [-6.6, 4.09, 18.65], [2.59, 6.5, 18.67], [-0.08, 6.5, 19.33], [-3.93, 4.09, 19.35], [-4.17, 2.45, 20.18], [2.01, 7.74, 21.01], [-1.89, 5.39, 21.03], [-0.68, 7.77, 21.69], [0.8, 5.36, 21.71], [2.37, 4.83, 22.54], [2.61, 6.47, 23.37], [-6.63, 4.12, 23.39], [-3.96, 4.12, 24.05], [-0.06, 6.47, 24.07], [-0.3, 4.83, 24.9], [-1.84, 5.36, 25.75], [2.02, 7.79, 25.78], [0.83, 5.38, 26.38], [-0.62, 7.73, 26.67], [1.01, 7.11, 27.31], [-6.51, 3.91, 28.36], [2.7, 6.44, 28.09], [0.1, 6.25, 28.78], [-4.52, 4.78, 31.02], [3.63, 6.97, 29.77], [2.03, 7.19, 30.85], [-0.74, 6.69, 31.23], [-3.41, 7.33, 6.79], [2.28, 2.54, 7.42], [-4.4, 7.03, 8.32], [4.06, 4.0, 8.89], [-2.7, 6.45, 9.22], [-5.41, 6.46, 9.93], [-1.48, 8.81, 9.84], [-1.74, 7.2, 10.72], [-3.32, 7.77, 11.48], [-7.23, 5.39, 11.59], [2.23, 3.02, 12.25], [-4.52, 5.36, 12.27], [-2.97, 4.83, 13.1], [-2.72, 6.47, 13.94], [4.05, 4.12, 13.95], [-1.54, 8.88, 14.62], [-5.39, 6.47, 14.63], [-5.64, 4.83, 15.46], [-7.2, 5.36, 16.3], [-3.35, 7.78, 16.31], [-4.56, 5.39, 16.97], [2.27, 2.98, 16.99], [3.83, 2.45, 17.82], [4.08, 4.09, 18.65], [-2.75, 6.5, 18.67], [-5.42, 6.5, 19.33], [-1.52, 8.85, 19.35], [-1.76, 7.21, 20.18], [-3.33, 7.74, 21.01], [-7.23, 5.39, 21.03], [2.24, 3.01, 21.69], [-4.53, 5.36, 21.71], [-2.97, 4.83, 22.54], [-2.72, 6.47, 23.37], [4.05, 4.12, 23.39], [-1.54, 8.88, 24.05], [-5.39, 6.47, 24.07], [-5.64, 4.83, 24.9], [-7.17, 5.36, 25.78], [4.9, 3.04, 25.76], [-4.58, 5.41, 26.41], [2.22, 3.08, 26.76], [3.86, 2.4, 27.31], [4.2, 4.0, 28.38], [-2.69, 6.36, 27.88], [-5.36, 6.36, 28.84], [6.17, 4.66, 30.65], [-1.69, 6.6, 29.53], [-3.31, 6.99, 30.54], [2.37, 2.46, 31.33], [-0.49, 2.57, 6.79], [-3.05, 2.54, 7.42], [-1.48, 2.27, 8.32], [-1.28, 4.0, 8.89], [0.22, 1.69, 9.22], [-2.49, 1.7, 9.93], [1.44, 4.05, 9.84], [1.18, 2.44, 10.72], [-0.4, 3.01, 11.48], [3.45, 5.39, 11.59], [-3.1, 3.02, 12.25], [6.16, 5.36, 12.27], [-0.04, 0.07, 13.1], [0.2, 1.71, 13.94], [-1.29, 4.12, 13.95], [1.38, 4.12, 14.62], [-2.47, 1.71, 14.63], [5.04, 4.83, 15.46], [3.47, 5.36, 16.3], [-0.43, 3.01, 16.31], [6.12, 5.39, 16.97], [-3.07, 2.98, 16.99], [-1.5, 2.45, 17.82], [-1.26, 4.09, 18.65], [0.17, 1.74, 18.67], [-2.5, 1.74, 19.33], [1.41, 4.09, 19.35], [1.16, 2.45, 20.18], [-0.4, 2.98, 21.01], [3.45, 5.39, 21.03], [-3.09, 3.01, 21.69], [6.14, 5.36, 21.71], [-0.04, 0.07, 22.54], [0.2, 1.71, 23.37], [-1.29, 4.12, 23.39], [1.38, 4.12, 24.05], [-2.47, 1.71, 24.07], [5.04, 4.83, 24.9], [3.49, 5.34, 25.76], [-0.44, 3.04, 25.79], [6.09, 5.42, 26.44], [-3.09, 3.08, 26.64], [-1.48, 2.46, 27.33], [-1.22, 4.04, 28.3], [0.17, 1.72, 28.15], [-2.41, 1.75, 28.88], [1.79, 4.66, 30.19], [1.24, 2.25, 29.73], [-0.27, 2.83, 30.8], [-3.12, 2.57, 31.39], [-0.37, 4.72, 57.25], [-3.68, 4.56, 55.55], [-2.39, 7.03, 55.93], [-6.31, 4.75, 54.72], [0.04, 7.07, 54.51], [-1.69, 4.67, 53.05], [3.56, 2.37, 53.01], [-6.47, 4.78, 51.64], [-0.11, 7.1, 51.44], [-3.99, 4.72, 50.33], [-2.6, 7.16, 50.13], [-0.55, 4.75, 48.79], [2.4, 2.29, 48.61], [-3.81, 4.64, 47.27], [-2.42, 7.08, 47.07], [-6.3, 4.71, 45.96], [0.06, 7.02, 45.76], [-1.73, 4.67, 44.42], [3.59, 2.37, 44.24], [-6.47, 4.78, 42.9], [-0.11, 7.1, 42.7], [-3.99, 4.72, 41.59], [-2.6, 7.16, 41.39], [-0.55, 4.75, 40.05], [2.4, 2.29, 39.87], [-3.81, 4.64, 38.52], [-2.42, 7.08, 38.32], [-6.3, 4.71, 37.22], [0.06, 7.02, 37.02], [-1.92, 4.75, 35.6], [3.38, 2.36, 35.48], [-6.91, 5.1, 33.45], [0.1, 7.13, 34.09], [-4.14, 4.8, 32.91], [-2.5, 7.01, 33.01], [0.45, 9.05, 30.63], [7.64, 4.72, 57.25], [4.33, 4.56, 55.55], [-2.14, 2.26, 55.93], [1.7, 4.75, 54.72], [0.29, 2.31, 54.51], [6.31, 4.67, 53.05], [3.31, 7.13, 53.01], [1.53, 4.78, 51.64], [0.14, 2.34, 51.44], [4.02, 4.72, 50.33], [-2.35, 2.4, 50.13], [7.46, 4.75, 48.79], [2.14, 7.05, 48.61], [4.19, 4.64, 47.27], [-2.17, 2.32, 47.07], [1.7, 4.71, 45.96], [0.32, 2.26, 45.76], [6.28, 4.67, 44.42], [3.33, 7.13, 44.24], [1.53, 4.78, 42.9], [0.14, 2.34, 42.7], [4.02, 4.72, 41.59], [-2.35, 2.4, 41.39], [7.46, 4.75, 40.05], [2.14, 7.05, 39.87], [4.19, 4.64, 38.52], [-2.17, 2.32, 38.32], [1.7, 4.71, 37.22], [0.32, 2.26, 37.02], [6.52, 4.7, 35.69], [3.11, 7.08, 35.19], [0.65, 4.92, 32.18], [0.19, 2.82, 34.08], [4.3, 4.65, 33.36], [-1.28, 1.4, 32.31], [3.9, 4.28, 30.58]], "largest_force_eV_per_A": 0.068}, "notes_on_the_results": {"warnings": ["Alone, the slab of PdF₄ has states deep in its gap, as a face that isn't fully reconstructed does. Its bare levels, the dipole and the work may therefore be far from a real surface's, and so may the line-up where the crystals hardly bond.", "TlAgTe's bare levels, and so the dipole, are those of its partly filled plane, and may be far from a real surface's. So may the line-up, where the crystals hardly bond.", "The joined cell has next to no gap in r²SCAN, so the offsets depend on how the states there are filled.", "The joined cell has rearranged, moving an atom of F in PdF₄ by 2.4 Å and an atom of Tl in TlAgTe by 3.3 Å, and another search could end elsewhere.", "The crystals have begun to react or mix, and the values include that. These atoms have lost at least half of their shortest bonds to their own crystal, and are bonded to the other: 1 F of PdF₄ (from Pd to Te), 1 F of PdF₄ (from Pd to Ag), 1 F of PdF₄ (from Pd to Tl) and 1 Ag of TlAgTe (from Te to F).", "Alone, the slab of PdF₄ has rearranged, moving an atom of F by 1.8 Å. Its bare levels are that slab's, and the work is measured against it.", "The calculated cell of PdF₄ differs in shape from its measured one by over 5%, so the fit and the strains may not be the real crystal's.", "The method joins the film to the table's slab again only where under 0.5 J/m² of work is left, so this joined cell is the search's own, and may not be the lowest. A lower one would have a higher work, and could have another line-up and dipole.", "The comparison with measurements had each search's own bare slabs and joined cell, so it doesn't test a work that is found this way.", "The comparison with measurements had no search of the whole zone, and took every spin–orbit shift from r²SCAN, so it doesn't test how the edges of TlAgTe are found here."], "why_null": "Values of valence_offset_eV, conduction_offset_eV, work_of_separation_J_per_m2, shortest_distance_across_A, interface_dipole_eV, alignment and bonding that aren't known to be sound are left out."}, "run_times": ["structure search with the learned potential PET-MAD and D3 (222 atoms): 875 s on 16 vCPUs (Intel Xeon).", "r²SCAN+rVV10 potentials and edges of a bulk crystal in our DFT code, 2 runs (10 to 12 atoms): 9 to 13 s each on 16 vCPUs (AMD EPYC).", "HSE06 band edges of a bulk crystal in our DFT code, 2 runs (10 to 12 atoms): 19 to 20 s each on 16 vCPUs (AMD EPYC, Intel Xeon).", "r²SCAN+rVV10 relaxation of a slab in our DFT code, 3 runs (72 to 222 atoms): 85 to 939 s each on 16 vCPUs (AMD EPYC).", "r²SCAN+rVV10 single point of a slab in our DFT code (222 atoms): 427 s on 60 vCPUs (AMD EPYC).", "r²SCAN+rVV10 single point of a slab in our DFT code, 2 runs (72 to 150 atoms): 142 to 176 s each on 16 vCPUs (AMD EPYC).", "r²SCAN+rVV10 single point of the table's slab in our DFT code (150 atoms): 200 s on 16 vCPUs (Intel Xeon).", "HSE06 band edges of PdF₄, at listed points and over the zone, in our DFT code (10 atoms): 19 s on 16 vCPUs (Intel Xeon).", "HSE06 band edges of TlAgTe, at listed points and over the zone, in our DFT code (12 atoms): 21 s on 16 vCPUs (AMD EPYC).", "HSE06 band edges of TlAgTe over the zone, without and with spin–orbit coupling, each started from r²SCAN, in our DFT code (12 atoms): 387 s on 16 vCPUs (Intel Xeon)."]}